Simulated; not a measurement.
{"formula": "YPS4", "space_group": "P-1", "property": "band gap under pressure", "method": {"name": "r²SCAN+rVV10, from cells of slightly less and more volume with the shape and atoms relaxed, at 0 K", "program": "dft", "known_error": "In our tests of r²SCAN on nine mostly stiff crystals without moments, the gap's dE/d ln V was on average 1.0 eV from the measured one and its dE/dP 7 meV per GPa, though a soft crystal's error per GPa can be many times that."}, "notes": ["Its molecules, chains or layers are only weakly bound to one another, so the modulus, and any slope per GPa, is rough.", "The remaining notes are on the crystal's structure and ground state.", "The gap in r²SCAN+rVV10 is typically 20 to 30% too narrow, by our tests."], "caution": "The crystal's structure or ground state is in some doubt; see the notes after the results.", "structure": {"cell": {"a": 6.401, "b": 6.51, "c": 6.852, "alpha": 86.93, "beta": 87.51, "gamma": 84.22}, "sites": [["Y", "2i", 0.2093, 0.2118, 0.0658], ["P", "2i", 0.302, 0.7589, 0.7957], ["S", "2i", 0.0951, 0.0162, 0.7389], ["S", "2i", 0.1168, 0.523, 0.7635], ["S", "2i", 0.3796, 0.7694, 0.085], ["S", "2i", 0.4403, 0.2582, 0.3804]], "relaxed_in": "r²SCAN+rVV10", "starting_structure": "a calculated one from the Alexandria database"}, "values": {"gap_slope_with_pressure_meV_per_GPa": -87.7, "gap_slope_with_log_volume_eV": 1.71, "least_direct_gap_slope_with_log_volume_eV": 2.2, "hydrostatic_bulk_modulus_GPa": 19.6}, "ground_state": {"method": "r²SCAN+rVV10", "program": "dft", "energy_above_hull_meV_per_atom": 15, "band_gap_eV": 2.37, "magnetic_order": "none"}, "notes_on_the_results": {"notes": ["With 2% less and more volume (steps of 0.02 in ln V), and the shape and atoms relaxed, the pressure changes by +0.43 and −0.35 GPa, which is a bulk modulus of 19.6 GPa. Each 1% of volume changes a by 0.12%, b by 0.21% and c by 0.68%, and the angles too.", "The r²SCAN+rVV10 gap changes by −36 meV when squeezed and by +32 meV when stretched, so dE/d ln V is 1.71 eV and dE/dP is −87.7 meV per GPa.", "The least direct gap changes by −45 meV when squeezed and by +42 meV when stretched, so its dE/d ln V is 2.20 eV and its dE/dP is −112.5 meV per GPa.", "The remaining notes are on the crystal's structure and ground state.", "The crystal lies 15 meV per atom above another structure of this formula, a measured one (COD 1536859) in space group I4_1/acd."]}, "run_times": {"this_property": ["r²SCAN+rVV10 relaxation in a fixed cell, 11 runs (12 atoms, 144 k-points): from 10 s (1 step) to 34 s (6 steps) on 16 vCPUs (AMD EPYC), summing to 3.8 min.", "r²SCAN+rVV10 single point with band energies, 3 runs (12 atoms, 36 k-points, bands at 90 k-points): 8 s each on 16 vCPUs (AMD EPYC), summing to 24 s.", "Together these used 68 vCPU-minutes."]}}